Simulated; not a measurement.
{"formula": "HgBeSe2", "space_group": "Pna2_1", "property": "point defect", "of": {"defect": "Li on Hg's site"}, "method": {"name": "HSE06 supercell at one k-point, with the atoms held where r²SCAN left them after a search in PBEsol, and corrected for its size", "program": "VASP 6.6.1, with our DFT code for the band gap and the permittivities, and pydefect 0.10.1 for the correction"}, "notes": ["Charges from +1 to −1 were calculated, in a supercell of 48 atoms whose images lie 9.5 Å apart. There, at one mean-value k-point, away from Γ, VASP relaxed ten defect structures with PBEsol, and then, with r²SCAN, the best at each charge that the defect held. A relaxation stops, often at its first step in the second functional, once it is predicted to gain under 4 meV more in the first or 8 meV in the second, and that gain is counted. One that runs out of steps may have up to 50 meV left. The size correction (after Kumagai and Oba) uses a static permittivity of 13.3 to 14.6 by axis.", "This Li has no valence electron left to give once the defect's charge is −1, so at +1 the further holes are on the host's atoms. Only the nearest neighbours are listed, so longer bonds may be left out.", "The remaining notes are on the crystal's structure and ground state.", "The gap in r²SCAN is typically 20 to 30% too narrow, by our tests.", "With spin–orbit coupling a gap in r²SCAN is usually too narrow, so it needn't be nearer the real one than the gap without."], "caution": "Some of these results are doubtful; see the notes after them.", "values": {"host_band_gap_eV": 1.92, "stable_charges": null, "transition_levels": [{"charges": "+1/-1", "above_valence_band_eV": null, "below_conduction_band_eV": null}]}, "structure": {"cell": {"a": 6.797, "b": 8.027, "c": 6.567}, "sites": [["Hg", "4a", 0.0879, 0.1249, 0], ["Be", "4a", 0.0712, 0.6256, 0.0068], ["Se", "4a", 0.0536, 0.5962, 0.6653], ["Se", "4a", 0.1103, 0.1527, 0.5978]], "relaxed_in": "r²SCAN", "starting_structure": "a calculated one from the Alexandria database"}, "ground_state": {"method": "r²SCAN", "program": "our DFT code", "energy_above_hull_meV_per_atom": 30, "magnetic_order": "none"}, "notes_on_the_results": {"notes": ["VASP then ran HSE06 on two of the defect's structures and on the perfect cell, with the atoms held. Those are the states that were stable in r²SCAN or might become so, and the hybrid hasn't tested any other charge. The valence-band top is the perfect cell's highest level, moved by r²SCAN's step from its k-point to the true top, and the gap of 1.9 eV is HSE06's by our DFT code. These values leave out spin–orbit coupling, which narrows the ground state's gap by 0.10 eV.", "The study in r²SCAN has these doubts. At a charge of +1, but for the move of the valence-band top to HSE06's, holes are bound hardly more deeply than in the perfect crystal, if at all, and may lie on the host. So that charge isn't counted. Whether a charge more positive than −1 is stable isn't known, since that turns on an energy that this method can't give. The hybrid ran only on its structures, so a level beside a charge of +1 isn't settled here either.", "As the Fermi level rises through the gap, the defect's charge seems to go from +1 to −1. (+1/−1) isn't settled, and came out 0.23 eV above the valence-band top and 1.69 eV below the conduction-band bottom. It takes more than one electron at once (negative U), and there the charge 0 lies 0.19 eV higher by a hydrogen-like estimate.", "Counting from the valence-band top, the study from r²SCAN's energies, in the same gap, has (+1/−1) at 0.14 eV. Not all of that study's levels are settled.", "At a charge of −1, it has 4 Se at 2.54 to 2.57 Å, where Hg had 4 Se at 2.66 to 2.68 Å. At a charge of +1, it has 4 Se at 2.48 to 2.63 Å, where Hg had 4 Se at 2.66 to 2.68 Å, and one Se atom has moved 1.0 Å off its site, and two Se have formed a bond of 2.42 Å."], "on_the_method": {"known_error": "Only two deep acceptors' levels were checked, which were 0.06 and 0.13 eV deeper than measured."}}, "run_times": {"this_property": ["Our DFT code, r²SCAN single point (16 atoms, 36 k-points): 16 s on 4 vCPUs (AMD EPYC).", "Our DFT code, HSE06 single point (16 atoms, 54 k-points): 5.3 min on 16 vCPUs (Intel Xeon).", "Our DFT code, r²SCAN single point with band energies (16 atoms, 54 k-points, bands at 4 k-points): 27 s on 4 vCPUs (AMD EPYC).", "Our DFT code, r²SCAN DFPT Γ-point phonons, permittivity and Born charges with their ground state (16 atoms, 72 k-points, further k-points of its own for the field's response): 3.0 min on 16 vCPUs (AMD EPYC).", "pydefect, finite-size charge corrections, 14 runs: 2 to 3 s each on 4 vCPUs (AMD EPYC), summing to 36 s.", "Its runs, timed or not, include those on the perfect crystal, and the semilocal search for the defect's structures."]}}